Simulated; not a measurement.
{"formula": "Ba8RhAs3Cl4", "space_group": "R-3m", "property": "orbital make-up of the electronic states", "method": {"name": "r²SCAN+rVV10, with Löwdin's projections of the states", "program": "our DFT code", "known_error": "In our tests on 61 crystals, our DFT code and VASP agreed within 0.05 eV on a centre and 1 point on a share nine times in ten, but another choice of orbitals often changes a share by 10 to 60% of itself, and typically moves a centre by 0.1 eV, or by 0.3 for an early metal's d and 0.7 for a metal's p."}, "notes": ["Our DFT code projects the states on free atoms' orbitals, made orthogonal by Löwdin's method, and our own script averages over energy, so counts and shares are approximate.", "A shell's centre is the mean energy of the middle 80% of its filled states, over all its element's atoms, and its marks are the means around their 10% and 90% points. Its count includes its share of the bonds, so a formally empty shell has one too.", "Energies are from the valence-band top, and states are counted down to −12 eV, or −17 for Ba 5p, As 4s, As 4p and Cl 3p. A shell may have gaps between its marks, so its centre is a mean and needn't be a level. Weight in a distant band can pull a mark far out, and the centre too.", "The shares of the highest filled and the lowest empty state are means over any states that are degenerate with them. Those within 0.3 eV can differ, since a flatter band nearby can outweigh that state.", "The rest of the states lies in shells that aren't named, such as most elements' outer s, or in no orbital, as between the atoms. Most metals' empty p shells aren't projected on, so their neighbours' counts and shares take in part of that weight.", "The empty d shell of Ba is projected on for the shares, and not for the counts.", "The d shell of Ba is wide enough to take in part of the neighbours' states, so its weight in the filled states can be too high.", "These states are calculated without spin–orbit coupling, which would split Ba 5p.", "The remaining notes are on the crystal's structure and ground state.", "In our tests on compounds of Rh, Ir, Pd, Pt or Au with oxygen or a halogen, the gap in r²SCAN+rVV10 was typically 30 to 50% narrower than HSE06's, which may itself be too wide."], "structure": {"cell": {"a": 9.305, "c": 22.434}, "sites": [["Ba", "6c", 0, 0, 0.2556], ["Ba", "18h", 0.1621, 0.8379, 0.075], ["Rh", "3a", 0, 0, 0], ["As", "9e", 0.5, 0, 0], ["Cl", "3b", 0, 0, 0.5], ["Cl", "9d", 0.5, 0, 0.5]], "relaxed_in": "r²SCAN+rVV10", "starting_structure": "a calculated one from the Alexandria database"}, "values": {"filled_shells": {"Ba 5p": {"electrons_per_atom": 6.0, "centre_eV": -12.87, "lower_mark_eV": -13.2, "upper_mark_eV": -12.6}, "Rh 4d": {"electrons_per_atom": 9.2, "centre_eV": -0.49, "lower_mark_eV": -0.7, "upper_mark_eV": -0.3}, "As 4s": {"electrons_per_atom": 1.8, "centre_eV": -8.32, "lower_mark_eV": -9.9, "upper_mark_eV": -8.3}, "As 4p": {"electrons_per_atom": 5.0, "centre_eV": -0.4, "lower_mark_eV": -1.3, "upper_mark_eV": -0.1}, "Cl 3p": {"electrons_per_atom": 5.8, "centre_eV": -4.64, "lower_mark_eV": -4.9, "upper_mark_eV": -4.2}}, "shares_within_0.3_eV_of_the_valence_band_top_percent": {"As 4p": 54, "Ba 5d": 28, "Rh 4d": 6, "Cl 3p": 1, "the rest": 11}, "shares_within_0.3_eV_of_the_conduction_band_bottom_percent": {"Ba 5d": 79, "Rh 4d": 3, "As 4p": 2, "Cl 3p": 1, "the rest": 14}, "shares_of_the_highest_filled_state_percent": {"Ba 5d": 39, "As 4p": 16, "Rh 4d": 5, "Cl 3p": 3, "the rest": 38}, "shares_of_the_lowest_empty_state_percent": {"Ba 5d": 85, "Rh 4d": 11, "the rest": 4}}, "ground_state": {"method": "r²SCAN+rVV10", "program": "our DFT code", "energy_above_hull_meV_per_atom": 0, "magnetic_order": "none"}, "notes_on_the_results": {"notes": ["The highest energy at which Ba 5p holds most of the states is −12.67 eV, and the next band begins 4.25 eV above that."]}, "run_times": {"this_property": ["Our DFT code, r²SCAN+rVV10 single point with density of states, 2 runs (16 atoms, 4×4×4 k-mesh, 8×8×8 k-mesh for the density of states): 70 to 73 s each on 16 vCPUs (Intel Xeon).", "Of these, the runs added for the analysis of the shells (methods run: r²SCAN+rVV10) used 19 vCPU-minutes.", "Of these, the runs added for the analysis of the band edges (methods run: r²SCAN+rVV10) used 19 vCPU-minutes.", "A calculation may also rest on runs that weren't added for it."]}}